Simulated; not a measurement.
{"formula": "ZrTaAu", "space_group": "P4/nmm", "property": "optical response and colour of a metal", "method": {"name": "r²SCAN", "program": "dft", "known_error": "In our tests on 21 metals, its reflectance near 633 nm missed the measured one by 4 percentage points in the median, but by 19 to 28 in copper, TiN and AuAl₂, and in an earlier test by 38 in VN."}, "notes": ["The spectrum is that of independent particles, without local fields or spin–orbit coupling. The free electrons' damping isn't calculated, but taken as 0.1 eV. The transitions between bands are smeared by 0.1 eV, and their lifetimes, which would smooth peaks and dips, are left out.", "A reflectance is a flat surface's at normal incidence, and the colour is that of its mirror reflection in daylight. They and ε are means over polarisations. The film is free-standing and has that mean ε, and the sunlight is AM1.5G. The sphere is far smaller than the wavelength, and a value for a range is a mean over photon energy. The dip is the lowest clear local minimum from 390 to 750 nm, and its place is only rough.", "r²SCAN puts the filled d bands of Au too high, so any transitions from them begin too low, in a true metal by some tenths of an eV.", "The lowest plasmon is taken as the first energy at which ε₁ rises through zero with an ε₂ under 2, or under 5 if that zero is sharp. The strongest peak of energy loss can lie far higher. Over 8 eV ε₁ often grazes zero, so the plasmon can be many eV wide, and another zero could have counted. Its energy hasn't been tested against measurement."], "values": {"unscreened_plasma_energy_of_free_electrons_eV": 4.36, "least_unscreened_plasma_energy_over_polarisations_eV": 3.33, "polarisation_of_plasmon_and_onset": "across c", "lowest_plasmon_eV": 15.38, "interband_onset_eV": null, "reflectance_percent": {"450 nm": 52, "550 nm": 49, "633 nm": 49, "650 nm": 49}, "permittivity_at_633_nm": {"ε1": 6.9, "ε2": 19}, "dip_in_reflectance": {"wavelength_nm": 580, "reflectance_percent": 48}, "interband_ε2": {"0.5 eV": 48, "0.75 eV": 32, "1 eV": 21, "1.25 eV": 21, "1.5 eV": 21, "2 eV": 18, "3 eV": 20, "5 eV": 14}, "colour_CIELAB": {"L*": 76, "a*": -1, "b*": -2, "C*": 3}, "sunlight_absorbed_by_an_opaque_piece_percent": 46, "daylight_through_a_10_nm_film_percent": 22, "width_of_hyperbolic_range_eV": 0.0, "absorption_of_a_small_sphere_in_water_um2_per_um3": {"400 to 700 nm": 11, "700 to 1350 nm": 5.8}, "mean_interband_ε2_from_800_to_2500_nm": 28}, "structure": {"origin_choice": 2, "cell": {"a": 3.481, "c": 9.511}, "sites": [["Zr", "2c", 0.25, 0.25, 0.2388], ["Ta", "2c", 0.25, 0.25, 0.5745], ["Au", "2c", 0.25, 0.25, 0.9152]], "relaxed_in": "r²SCAN", "starting_structure": "a calculated one from the Alexandria database"}, "ground_state": {"method": "r²SCAN", "program": "dft", "energy_above_hull_meV_per_atom": 57, "magnetic_order": "none"}, "notes_on_the_results": {"notes": ["The free electrons' plasma energy is 4.36 eV (4.8 across c and 3.3 along c). The plasmon is given for light polarised across c, where the crystal conducts best. That polarisation's ε₁ first rises through zero at 1.20 eV, but with an ε₂ of 19 that is too damped to count as a plasmon. The lowest zero that is sharp, or has little loss, is the plasmon at 15.38 eV.", "Up to 8 eV, the mean ε₂ of the transitions between bands has local peaks of 22 at 2.5 eV and 14 at 4.6 eV. For light polarised across c, the ε₂ of the transitions between bands is already over 1 at 0.3 eV, the lowest energy that is looked at, so no onset is given. A clear window, in which it stays under 1 just above the plasmon, is looked for only where the plasmon lies under 5 eV.", "At 633 nm, depending on the polarisation, it reflects 51% across c and 46% along c, a contrast of 5 points.", "The absorption of a small sphere of it in water has no strong, clear peak between 0.5 and 5 eV, but rises to 38 μm² per μm³ by 5 eV. The sphere's plasmon needs ε₁ near −3.5 and a small ε₂.", "From 0.58 eV to 1.19 eV, ε₁ is negative for one polarisation and positive for another, and that is the widest of several such stretches. But to count as hyperbolic it has to be larger in size than ε₂ in both, and no such range is 0.05 eV wide. Within that stretch it comes nearest at 1.05 eV, where ε is −6.4 + 21i across c and 7.6 + 24i along c."]}, "run_times": {"this_property": ["r²SCAN single point with independent-particle optics (6 atoms, 486 k-points, 100 bands, k·p interpolation between the k-points): 49 s on 4 vCPUs (AMD EPYC)."]}}